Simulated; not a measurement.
{"formula": "YMn2P2", "space_group": "I4/mmm", "property": "Bader charges", "method": {"name": "r²SCAN, with Bader's analysis of the density", "program": "our DFT code", "known_error": "In our tests on over 100 crystals, our DFT code's and VASP's mean charges of an element differed by 0.01 e in the median, and by about 0.3 e at most, in perchlorates, where our DFT code's match a calculation with all the electrons."}, "notes": ["A Bader charge is not an oxidation state: in a salt it's usually smaller, and in an alloy it also counts how the atoms share the space.", "Our own script averages the atoms' charges, and gives any maximum of the density on a bond between two like atoms of a non-metal or metalloid to those atoms.", "Electrons between the atoms, as in an electride, count as an atom's unless the density has a maximum there.", "The remaining notes are on the crystal's structure and ground state.", "A non-collinear magnetic order, of which none was calculated, may be lower.", "r²SCAN can give a metal moments that are too large, or that the real one lacks, and can choose the wrong order."], "caution": "The crystal's structure or ground state is in some doubt; see the notes after the results.", "structure": {"cell": {"a": 3.79, "c": 11.211}, "sites": [["Y", "2a", 0, 0, 0], ["Mn", "4d", 0, 0.5, 0.25], ["P", "4e", 0, 0, 0.3736]], "relaxed_in": "r²SCAN", "starting_structure": "a calculated one from the Alexandria database"}, "values": {"mean_charges_e": {"Y": 1.74, "Mn": 0.57, "P": -1.44}, "mean_basin_volumes_Å3": {"Y": 15.3, "Mn": 11.6, "P": 21.0}}, "ground_state": {"method": "r²SCAN", "program": "our DFT code", "energy_above_hull_meV_per_atom": 152, "magnetic_order": "antiferromagnetic"}, "notes_on_the_results": {"notes": ["The remaining notes are on the crystal's structure and ground state.", "In its magnetic order, a distortion strains the crystal by up to 2.6% and shifts atoms by up to 0.06 Å, which is averaged out in the structure that is given."]}, "run_times": {"this_property": ["Our DFT code, r²SCAN single point with Bader charges (10 atoms, 648 k-points, spin-polarised): 32 s on 16 vCPUs (AMD EPYC)."]}}